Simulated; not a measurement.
{"formula": "Sc2O3", "space_group": "Ia-3", "property": "the thermal expansion, the Grüneisen parameter, and the volume and bulk modulus when warm", "method": {"name": "quasi-harmonic phonons, starting from the crystal as relaxed in r²SCAN", "program": "The DFT code; the learned potential PET-OMAD; the learned potential PET-MAD; the learned potential PET-OMat", "settings": {"functional": "PBEsol", "axes": false}, "run_in": "PBEsol", "by_quantity": ["bulk modulus: PBEsol, Reuss's bound at 300 K, on the crystal relaxed again in that", "Grüneisen parameter, linear thermal expansion: PBEsol, quasi-harmonic to first order, at 300 K, on the crystal relaxed again in that", "heat capacity: PBEsol, quasi-harmonic to first order, at constant pressure, with the electrons' part, if any, at 300 K, on the crystal relaxed again in that", "mean linear thermal expansion: PBEsol, quasi-harmonic to first order, on the crystal relaxed again in that"], "in_general": "Phonons at a few wavevectors are calculated with the crystal pulled and pushed, after relaxing it in the chosen functional. Grüneisen's relation gives the expansion, at the volume of 0 K. Further anharmonicity and magnetic disorder are left out. For 50 simple crystals at 300 K, PBEsol and r²SCAN were typically 5–10% off measurement, and one time in ten a quarter off (Adachi, 2009; Corruccini and Gniewek, 1961; others). The DFT code gives the forces and stresses. Our own scripts take the compliance and the phonons by finite differences, and sum over the modes. Learned potentials, on structures that they relaxed, usually guide the choice of wavevectors and swelling.", "caveats": ["Learned potentials only chose its wavevectors and screened its stability.", "This first-order formula was chosen here over the full quasi-harmonic one because it matched measured expansions better, and this crystal may have been among those compared."]}, "caution": "Some of these results are doubtful; see the notes after them.", "structure": {"cell": {"a": 9.836}, "sites": [["Sc", "8a", 0, 0, 0], ["Sc", "24d", 0.2859, 0, 0.25], ["O", "48e", 0.0955, 0.1415, 0.6311]], "relaxed_in": "r²SCAN", "starting_structure": "a measured one from the Crystallography Open Database"}, "values": {"mean_linear_thermal_expansion_at_300_K_by_PBEsol_in_10⁻⁶/K": 7.4, "mean_linear_thermal_expansion_from_300_to_1000_K_by_PBEsol_in_10⁻⁶/K": 8.9, "mean_Grüneisen_parameter_at_300_K_by_PBEsol": 1.44, "thermal_pressure_coefficient_at_300_K_by_PBEsol_in_MPa/K": 3.86, "Reuss_bulk_modulus_at_300_K_by_PBEsol_in_GPa": "172.4 (and 179.5 at 0 K without vibrations)", "heat_capacity_at_constant_pressure_at_300_K_by_PBEsol_in_J/(K·mol_of_atoms)": 19.3, "volume_at_300_K_with_vibrations_by_PBEsol_in_Å³_per_atom": "11.85 (and 11.72 without them)", "mean_linear_thermal_expansion_at_300_K_in_the_full_quasi-harmonic_approximation_by_PBEsol_in_10⁻⁶/K": 7.6, "share_of_the_positive_part_of_the_expansion_at_300_K_that_modes_with_a_negative_Grüneisen_parameter_cancel_by_PBEsol_in_%": 1}, "notes_on_the_results": {"notes": ["Thermal expansion, quasi-harmonic to first order, in the DFT code with PBEsol, after relaxing the crystal again in that method, to 11.72 Å³ per atom. The phonons are frozen waves at one special wavevector, in a supercell of 80 atoms, with the crystal pulled and pushed by up to 0.8%. The wavevectors were chosen by the learned potentials PET-OMAD and PET-MAD, which give 7.5 and 7.5 × 10⁻⁶/K for the mean coefficient, on structures that the potentials relaxed and DFT didn't. In our tests on smaller cells such a set typically missed a denser one's mean coefficient by 1%, and one time in ten by 4%.", "At 300 K the mean linear coefficient is 7.4 × 10⁻⁶/K. The mean coefficient is 1.8 at 100 K, 5.5 at 200 K, 8.3 at 400 K, 8.8 at 500 K, 9.2 at 700 K, 9.5 at 1000 K and 9.6 at 1300 K, and averages 8.9 from 300 to 1000 K. The modes and the stiffness are kept as at 0 K, so a real crystal's coefficient usually rises further when hot.", "At 300 K the coefficient is the mean Grüneisen parameter, 1.44, times the heat capacity, 2.68 J/(K cm³), over three times the bulk modulus, 174.5 GPa by Reuss's bound, all at the volume that zero-point motion gives at 0 K. The first two multiply to the thermal pressure coefficient, by which the pressure rises at fixed volume: 3.86 MPa/K. The full quasi-harmonic approximation, which lets the crystal soften as it swells and here, as a simplification, takes each frequency as a straight line in the strain, gives 7.6 × 10⁻⁶/K, and in insulators tends to overshoot.", "The lowest third of the modes, at 218 cm⁻¹ on average and with 73% of their kinetic energy on Sc, have a Grüneisen parameter of 1.16, and add 2.4 × 10⁻⁶/K to the mean coefficient. For the middle third (359 cm⁻¹, 65% on O) those are 1.77 and 3.1, and for the highest (528 cm⁻¹, 88% on O) 1.43 and 1.9. In our test, a finer set of wavevectors typically moved such a parameter by under 0.1, but by up to 0.4, and a frequency by up to 6%. Modes with a negative Grüneisen parameter cancel under 1% of what the rest adds.", "Zero-point motion changes the static crystal's volume by +0.79%, and warming to 300 K by a further +0.33%, which makes 11.85 Å³ per atom. That takes the bulk modulus from the static crystal's 179.5 GPa to 172.4. The heat capacity at 300 K is 19.1 J/(K·mol of atoms) at constant volume, and 19.3 at constant pressure.", "The calculated modes' frequencies follow, in cm⁻¹ at the volume of 0 K, with each one's Grüneisen parameter under an even pressure in brackets. At H: 2 × 133 (0.31), 3 × 139 (0.38), 154 (1.32), 156 (0.84), 3 × 160 (−0.34), 2 × 163 (1.19), 3 × 166 (1.01), 2 × 193 (0.86), 3 × 196 (0.71), 3 × 234 (1.88), 240 (1.72), 3 × 256 (1.68), 3 × 261 (1.45), 3 × 269 (1.08), 285 (1.17), 3 × 305 (2.28), 2 × 314 (2.55), 3 × 316 (2.46), 322 (1.72), 3 × 323 (1.55), 3 × 327 (1.55), 3 × 340 (1.85), 2 × 345 (2.18), 3 × 345 (1.26), 2 × 351 (2.14), 3 × 352 (2.22), 354 (2.24), 3 × 370 (1.98), 2 × 371 (1.52), 2 × 380 (1.21), 3 × 380 (1.80), 389 (2.63), 2 × 396 (1.25), 409 (0.99), 3 × 412 (1.60), 3 × 417 (1.72), 3 × 428 (1.47), 3 × 444 (1.73), 448 (1.84), 2 × 472 (1.76), 3 × 485 (0.72), 497 (0.79), 3 × 505 (1.62), 2 × 511 (1.74), 3 × 513 (1.68), 3 × 550 (1.00), 597 (1.33), 3 × 599 (1.34), 3 × 607 (1.37), 3 × 652 (1.15), 3 × 677 (1.31).", "In DFT the crystal is stable at the wavevectors that were calculated, near the volume that zero-point motion gives it, and hasn't been tested elsewhere. It is stable throughout the zone in the learned potentials PET-OMAD, PET-MAD and PET-OMat, on structures that the potentials relaxed and DFT didn't. Left out are defects, melting and other changes of phase, and any anharmonicity beyond the modes' shift with strain."], "on_the_method": {"caveats": ["The wavevectors were chosen by the learned potentials PET-OMAD and PET-MAD, which give 7.5 and 7.5 × 10⁻⁶/K for the mean coefficient, on structures that the potentials relaxed and DFT didn't. In our tests on smaller cells such a set typically missed a denser one's mean coefficient by 1%, and one time in ten by 4%.", "For the middle third (359 cm⁻¹, 65% on O) those are 1.77 and 3.1, and for the highest (528 cm⁻¹, 88% on O) 1.43 and 1.9. In our test, a finer set of wavevectors typically moved such a parameter by under 0.1, but by up to 0.4, and a frequency by up to 6%."]}}, "run_times": {"this_calculation": ["PBEsol single point, 16 runs (40 atoms): from 5 s (3×3×3 k-mesh) to 11 s (4×4×4 k-mesh) on 4 vCPUs (AMD EPYC), summing to 2.5 min.", "PBEsol single point, 12 runs (80 atoms, 16 k-points): 24 to 58 s each on 16 vCPUs, summing to 7.6 min.", "PBEsol relaxation (40 atoms, 3×3×3 k-mesh, 6 steps): 34 s on 4 vCPUs (AMD EPYC).", "The learned potential PET-OMAD, relaxation, and quasi-harmonic phonons in supercells (40-atom unit cell): 2.3 min on 16 vCPUs (AMD EPYC).", "The learned potential PET-MAD, relaxation, and quasi-harmonic phonons in supercells (40-atom unit cell): 2.7 min on 16 vCPUs (Intel Xeon).", "The learned potential PET-OMat, relaxation, and quasi-harmonic phonons in supercells (40-atom unit cell): 2.3 min on 16 vCPUs (AMD EPYC).", "Together these used 4.2 vCPU-hours."]}}